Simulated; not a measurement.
{"fragment": "Ta(CH3)2Cl", "formula": "TaC2H6Cl", "face": "Al₃Ta(110)", "about": "Part of a network of reactions for the thermal atomic layer deposition of Al3Ta on itself. The slab was cut from the crystal at rev-vdW-DF2's lattice (a = 3.846, c = 8.550 Å), and is 8.1 Å thick, with its lowest 57% of atoms held and Al outermost. In rev-vdW-DF2 it had the lowest surface energy of 23 endings of 9 low-index faces that aren't polar, each in its smallest cell, at chemical potentials midway between those of the film's equilibria with its two neighbouring solids. In rev-vdW-DF2's tests of this slab with Cl, CO and an adatom, a finer k-mesh than the energies' moved an energy of adsorption by up to 0.01 eV (0.7%), a wider cell (where the site was the same) by 0.01 eV (0.6%), and more held layers by 0.04 eV (2.3%), where the percentages are of those energies' mean size.", "method": "Plane-wave PAW DFT. rev-vdW-DF2 made the structures and vibrations, from starts that learned potentials proposed, and r²SCAN+rVV10, optB88-vdW and RPBE are single points on those structures. optB88-vdW is close kin to rev-vdW-DF2, so their agreement shows little, and RPBE has no dispersion, so it binds large fragments too weakly. A star marks what is adsorbed. Each fragment is alone in its cell on a clean face, where a film that grows is crowded and rough. Energies are electronic, with no zero-point energy unless they say so. The slab is Al66Ta18, with its lowest 48 atoms held, in a cell of 1.40 nm² by 25 Å, with a dipole correction. Its k-mesh is 2×2 shifted for structures and 3×3 for energies, which are extrapolated from a Gaussian smearing of 0.2 eV. Each energy had a search for lower electronic states. rev-vdW-DF2's also tested for a magnet, and the other methods have spin only where it found one. Free molecules and solids were relaxed in rev-vdW-DF2 too, in cells and meshes of their own, and each method has one cutoff for them and the slab. Atoms count as bonded within 1.22 times the sum of their covalent radii plus 0.1 Å, and hollows of different stacking aren't told apart. Wavenumbers are with the slab held still, so by the reduced mass the stretch of a bond to one of its atoms is too low, by up to about half where that atom is much the lighter.", "search": "The learned potential PET-MAD relaxed 112 starts, which were made by docking it at random sites. It then tried 64 changes to the lowest. Another learned potential relaxed 144 more starts. DFT relaxed 5 of the proposed structures.", "known_errors": ["Against 9 binding energies of H, O and small molecules on Ru, Rh and Ir, derived from measurements, the mean absolute error was 0.33 eV (29% of the mean size) in rev-vdW-DF2, 0.49 (43%) in r²SCAN+rVV10, 0.33 (29%) in optB88-vdW and 0.29 (25%) in RPBE. In rev-vdW-DF2, all of them were too strong. RPBE's error is mostly that of NH₃ and two alkanes, which it binds too weakly or not at all. In rev-vdW-DF2, 7 differences between them of over 0.2 eV (0.61 on average) were 25% off, and 100% had the right sign. So rev-vdW-DF2 missed our pass mark (0.2 eV and 25%, with differences under 50% off and 85% right in sign). Trends between faces are barely tested. No measured case had a halogen, a precursor or a large ligand, or was on Mo or a compound.", "In all 26 whole reactions that were checked against tabulated enthalpies (of metal halides, carbonyls and RuO₄), all four methods put the way from the gaseous precursor to the film too far uphill, by a mean 1.6 to 1.9 eV a molecule (47% to 57% of the mean size). Their spread doesn't show this error, and how it's shared among the steps is unknown.", "A random 75 early fragments were searched again, about three times as hard and from another seed. In rev-vdW-DF2 that found a state over 0.1 eV lower (3% of a mean formation energy) in 6 of them, by at most 0.8 eV. The larger ones among them had had about 50 to 65 starts on PET-MAD, where later ones have 112."], "formation_energy_eV": {"reaction": "Ta(solid) + 2 CH4(g) + HCl(g) → Ta(CH3)2Cl* + 1.5 H2(g)", "rev-vdW-DF2": -0.02, "r²SCAN+rVV10": -0.09, "optB88-vdW": -0.13, "RPBE": 0.97, "range": "1.10 eV, 364% of their mean size (0.11 eV without RPBE)", "signs": "differ, but only by RPBE's"}, "in_rev-vdW-DF2": {"bonded": "Ta to 4 Al and 1 Ta; C to 1 Al (×2); Cl to 1 Al", "bonds_to_the_slab_Å": {"Ta1–Ta(s)": [2.6], "Ta1–Al(s)": [2.71, 2.77, 2.84, 2.98], "C2–Al(s)": [2.31], "C6–Al(s)": [2.18], "Cl10–Al(s)": [2.43]}, "own_bonds_Å": {"Ta1–C2": 2.3, "Ta1–C6": 2.36, "Ta1–Cl10": 2.55}, "bader_charge_e": -1.47, "bader_charges_e": {"Ta1": 0.61, "C2": -0.68, "C6": -0.7, "Cl10": -0.76}, "work_function_eV": {"clean": 4.01, "with_it": 3.89}, "d_band_centre_of_the_bonded_atoms_when_clean_eV": 0.47, "largest_move_of_a_slab_atom_Å": 0.26, "wavenumbers_cm-1": "59 70 98 119 144 150 162 192 226 241 258 316 393 405 505 563 611 678 1188 1213 1325 1339 1366 1394 2769 2783 2913 2916 2973 2985", "poses_and_their_eV_above_it_on_the_structures_mesh": [["Ta to 4 Al and 1 Ta; C to 1 Al; Cl to 1 Al", -0.03], ["Ta to 4 Al and 1 Ta; C to 1 Al (×2); Cl to 1 Al", 0.0], ["Ta to 4 Al and 1 Ta; C to 1 Al (×2)", 0.0]], "structure_Å": "Ta1 0.00 0.00 1.29; C2 1.60 1.38 2.20; H3 1.65 2.45 2.45; H4 1.12 0.95 3.12; H5 2.63 0.98 2.16; C6 -1.45 -1.58 2.26; H7 -1.55 -2.68 2.33; H8 -0.64 -1.39 3.02; H9 -2.38 -1.14 2.65; Cl10 -1.63 1.59 2.44; Ta(s) -0.17 0.14 -1.30; Al(s) 1.30 -2.12 0.22; Al(s) -1.53 2.26 0.11; Al(s) -1.49 -2.03 0.13; Al(s) 1.26 2.25 0.09"}, "run_times": ["a search for a fragment's poses with the learned potential PET-MAD (94 atoms): 779 s on 16 vCPUs (AMD EPYC).", "relaxations with a learned potential, and not DFT (94 atoms): 35 s on one shared H100.", "rev-vdW-DF2 relaxation of a slab, 6 runs (84 to 94 atoms): 35 to 751 s each on 16 vCPUs (AMD EPYC, Intel Xeon).", "rev-vdW-DF2 single point on a slab, with a search for lower electronic states, 4 runs (84 to 94 atoms): 18 to 303 s each on 16 vCPUs (AMD EPYC).", "r²SCAN+rVV10 single point on a slab, with a search for lower electronic states, 2 runs (84 to 94 atoms): 126 to 436 s each on 16 vCPUs (AMD EPYC, Intel Xeon).", "optB88-vdW single point on a slab, with a search for lower electronic states, 2 runs (84 to 94 atoms): 29 to 76 s each on 16 vCPUs (AMD EPYC, Intel Xeon).", "RPBE single point on a slab, with a search for lower electronic states, 2 runs (84 to 94 atoms): 28 to 46 s each on 16 vCPUs (AMD EPYC).", "rev-vdW-DF2 force constants of an adsorbate by finite differences in the DFT code, 2 runs (94 atoms): 436 to 529 s each on 16 vCPUs (AMD EPYC)."]}